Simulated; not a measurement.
{"formula": "La(CN2)Br", "space_group": "P2_1/m", "property": "band gap", "method": {"name": "HSE06, without phonons or spin–orbit coupling, but for the values that name the coupling", "program": "dft"}, "notes": ["HSE06's band edges were sought on its k-mesh, at points where the ground state's bands lie at or near their edges, and where its own levels pointed to a narrower gap. So a place that symmetry doesn't fix is usually taken from those bands, and is only rough.", "Coordinates of k are in the reciprocal axes of the conventional cell."], "structure": {"cell": {"a": 5.396, "b": 4.088, "c": 7.839, "beta": 99.84}, "sites": [["La", "2e", 0.177, 0.25, 0.2246], ["C", "2e", 0.3482, 0.25, 0.8634], ["N", "2e", 0.1255, 0.25, 0.8844], ["N", "2e", 0.5678, 0.25, 0.8471], ["Br", "2e", 0.7407, 0.25, 0.4527]], "relaxed_in": "r²SCAN", "starting_structure": "a calculated one, made by putting other elements into a structure from the Materials Project or the Crystallography Open Database and relaxing it with the learned potential PET-OMat"}, "values": {"band_gap_eV": 4.54, "gap_type": "indirect", "valence_top_at": "near k = (0.43, 0.03, −0.14)", "conduction_bottom_at": "near k = (0, 0.09, 0)", "least_direct_gap_eV": 4.7, "least_direct_gap_at": "Γ", "band_gap_with_spin_orbit_eV": 4.53}, "ground_state": {"method": "r²SCAN", "program": "dft", "energy_above_hull_meV_per_atom": 0, "band_gap_eV": 3.62, "magnetic_order": "none"}, "notes_on_the_results": {"notes": ["The gap with spin–orbit coupling is HSE06's, less the 0.01 eV that the coupling takes from the gap in r²SCAN on this structure."], "on_the_method": {"known_error": "In our tests on ten ionic halides to which it gave 4 to 6 eV, HSE06 was 1.1 to 2.6 eV narrower than the measured band gap."}}, "run_times": {"this_property": ["HSE06 single point with band energies (10 atoms, 36 k-points, bands at 7 k-points): 9 s on 16 vCPUs (AMD EPYC).", "r²SCAN+SOC single point with band energies (10 atoms, 60 k-points, with a search for the band edges over many further k-points): 13 s on 16 vCPUs (Intel Xeon).", "Together these used 5.9 vCPU-minutes.", "Of these, the runs added for a study of the band edges with spin–orbit coupling (methods run: r²SCAN+SOC) used 3.5 vCPU-minutes.", "A calculation may also rest on runs that weren't added for it."]}}